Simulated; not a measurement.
{"formula": "V7Fe6B8", "space_group": "P6/m", "property": "altermagnetism and spin splitting", "method": {"name": "r²SCAN", "program": "dft", "known_error": "Its classing of a given order agreed with a second analysis for all 137 antiferromagnets in our tests, so it is as sure as the calculated order and structure."}, "notes": ["The remaining notes are on the crystal's structure and ground state.", "r²SCAN puts the magnetic metals Cr, Fe and Co too low in energy beside many of their compounds, so one that has been made can seem unstable, most of all where that element is among its competing phases.", "A non-collinear magnetic order, of which none was calculated, may be lower.", "r²SCAN can give a metal moments that are too large, or that the real one lacks, and can choose the wrong order."], "values": {"is_altermagnet": false, "largest_spin_moment_within_a_sphere_μB": 1.64}, "structure": {"cell": {"a": 8.68, "c": 2.98}, "sites": [["V", "1a", 0, 0, 0], ["V", "6j", 0.0868, 0.3719, 0], ["Fe", "6k", 0.1536, 0.6411, 0.5], ["B", "2c", "1/3", "2/3", 0], ["B", "6k", 0.0688, 0.8403, 0.5]], "relaxed_in": "r²SCAN", "starting_structure": "a guess, made by putting other elements into a known structure and scaling its cell"}, "ground_state": {"method": "r²SCAN", "program": "dft", "energy_above_hull_meV_per_atom": 101, "magnetic_order": "antiferromagnetic"}, "notes_on_the_results": {"notes": ["In the calculated order, spins are opposed in 2/3 of the Fe–Fe pairs at 2.53 Å and in all at 2.56 Å. The real crystal's pattern can be another.", "It isn't an altermagnet, since an inversion takes one spin's atoms to the other's, which makes the two spins' bands the same at every k-point. None of the orders that were searched is one."]}}